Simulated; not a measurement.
{"formula": "Ni2Fe3Nb(PO4)6", "space_group": "R3", "property": "electric field gradients and quadrupole couplings", "method": {"name": "r²SCAN+U (U = 2.4 eV on Ni and 2.5 eV on Fe)", "program": "our DFT code", "known_error": "In our tests on 74 crystals, none a known magnet or with a U, 83 quadrupole couplings lay typically 10% from the measured ones, but small ones can be far off, and in four salts with nearly degenerate d orbitals Fe's Mössbauer splittings were mostly 1.6 to 3 times too large."}, "notes": ["The gradients are for atoms at rest. Vzz is the tensor's principal value of largest size. A coupling is the size of eQVzz/h, for the isotope's tabulated quadrupole moment Q (Stone, IAEA, INDC(NDS)-0833, 2021). A site's number counts its element's sites in the structure's order.", "The gradients are those of the magnetic state, whose order, uneven filling of the orbitals or slight distortion can give a site a gradient or an asymmetry that the structure's symmetry forbids. Where it makes a site's atoms differ, the largest is given. An NQR line leaves out the hyperfine field of that order, which would split it.", "The remaining notes are on the crystal's structure and ground state.", "In our tests on oxides, the gap in r²SCAN with a U missed measured ones by 0.5 eV on average, and was about as often too wide as too narrow.", "r²SCAN+U can choose the wrong magnetic order, or give one to a crystal that really has none."], "caution": "Some of these results are doubtful; see the notes after them.", "structure": {"cell": {"a": 8.59, "c": 20.488}, "sites": [["Ni", "3a", 0, 0, -0.0018], ["Ni", "3a", 0, 0, 0.495], ["Fe", "3a", 0, 0, 0.1398], ["Fe", "3a", 0, 0, 0.3508], ["Fe", "3a", 0, 0, 0.6373], ["Nb", "3a", 0, 0, 0.8509], ["P", "9b", 0.0041, 0.7086, 0.2446], ["P", "9b", 0.0332, 0.366, 0.4081], ["O", "9b", 0.003, 0.8035, 0.3064], ["O", "9b", 0.0124, 0.1955, 0.8025], ["O", "9b", 0.0095, 0.8308, 0.9185], ["O", "9b", 0.0199, 0.1843, 0.4214], ["O", "9b", 0.1398, 0.4647, 0.3488], ["O", "9b", 0.1451, 0.6822, 0.8503], ["O", "9b", 0.1664, 0.4873, 0.7356], ["O", "9b", 0.169, 0.6856, 0.2351]], "relaxed_in": "r²SCAN+U (U = 2.4 eV on Ni and 2.5 eV on Fe)", "starting_structure": "a calculated one from the Materials Project"}, "values": {"sites": {"Ni1": {"Vzz_1e21_V_per_m2": 0.16, "asymmetry": 0.0, "isotope": "61Ni", "quadrupole_coupling_size_MHz": 0.628, "highest_NQR_line_MHz": 0.314}, "Ni2": {"Vzz_1e21_V_per_m2": 0.24, "asymmetry": 0.0, "isotope": "61Ni", "quadrupole_coupling_size_MHz": 0.939, "highest_NQR_line_MHz": 0.469}, "Fe1": {"Vzz_1e21_V_per_m2": 1.5, "asymmetry": 0.0}, "Fe2": {"Vzz_1e21_V_per_m2": 1.29, "asymmetry": 0.0}, "Fe3": {"Vzz_1e21_V_per_m2": 1.32, "asymmetry": 0.0}, "Nb": {"Vzz_1e21_V_per_m2": -0.9, "asymmetry": 0.0, "Vzz_axis": "along c", "isotope": "93Nb", "quadrupole_coupling_size_MHz": 6.94, "highest_NQR_line_MHz": 1.16}, "P1": {"Vzz_1e21_V_per_m2": 2.92, "asymmetry": 0.41}, "P2": {"Vzz_1e21_V_per_m2": 3.92, "asymmetry": 0.45}, "O1": {"Vzz_1e21_V_per_m2": 10.3, "asymmetry": 0.11, "isotope": "17O", "quadrupole_coupling_size_MHz": 6.39, "highest_NQR_line_MHz": 1.91}, "O2": {"Vzz_1e21_V_per_m2": 9.19, "asymmetry": 0.09, "isotope": "17O", "quadrupole_coupling_size_MHz": 5.69, "highest_NQR_line_MHz": 1.7}, "O3": {"Vzz_1e21_V_per_m2": 9.45, "asymmetry": 0.61, "isotope": "17O", "quadrupole_coupling_size_MHz": 5.85, "highest_NQR_line_MHz": 1.65}, "O4": {"Vzz_1e21_V_per_m2": 9.83, "asymmetry": 0.74, "isotope": "17O", "quadrupole_coupling_size_MHz": 6.08, "highest_NQR_line_MHz": 1.68}, "O5": {"Vzz_1e21_V_per_m2": 10.3, "asymmetry": 0.16, "isotope": "17O", "quadrupole_coupling_size_MHz": 6.39, "highest_NQR_line_MHz": 1.91}, "O6": {"Vzz_1e21_V_per_m2": 10.0, "asymmetry": 0.1, "isotope": "17O", "quadrupole_coupling_size_MHz": 6.19, "highest_NQR_line_MHz": 1.85}, "O7": {"Vzz_1e21_V_per_m2": 9.97, "asymmetry": 0.76, "isotope": "17O", "quadrupole_coupling_size_MHz": 6.17, "highest_NQR_line_MHz": 1.7}, "O8": {"Vzz_1e21_V_per_m2": 9.85, "asymmetry": 0.66, "isotope": "17O", "quadrupole_coupling_size_MHz": 6.1, "highest_NQR_line_MHz": 1.71}}}, "ground_state": {"method": "r²SCAN+U", "program": "our DFT code", "energy_above_hull_meV_per_atom": 26, "magnetic_order": "ferrimagnetic", "kind_of_order_is_decided_in_this_method": false}, "notes_on_the_results": {"notes": ["By Löwdin's projections, Nb's d orbitals hold 2.92 electrons, and dxy + dx²−y² − (dxz + dyz)/2 − dz² is +0.03, with z along the axis of Vzz. These counts move charge from anions to cations, so they compare only between sites with like neighbours, and to about 0.03 electron. A positive imbalance makes Vzz more positive, but uneven p orbitals, which aren't counted, often outweigh it.", "The gradient at Ni1 and Ni2 is less sure than the known error says. In our repeats of gradients over 0.3 × 10²¹ V/m² that passed our other checks, our DFT code's and VASP's sizes differed by over a quarter at 17 of 48 sites of Ni and 12 of 44 of Ir, against 4% of all others.", "The remaining notes are on the crystal's structure and ground state.", "The magnetic order is undecided, since the lowest states are too close to rank with confidence."]}, "run_times": {"this_property": ["Our DFT code, r²SCAN+U single point with electric field gradients (36 atoms, 98 k-points, spin-polarised): 79 s on 16 vCPUs (AMD EPYC).", "Our DFT code, r²SCAN+U single point (36 atoms, 98 k-points, spin-polarised): 80 s on 16 vCPUs (AMD EPYC).", "Together these used 42 vCPU-minutes."]}}